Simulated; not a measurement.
{"formula": "Pd4Zn3In", "space_group": "R-3m", "property": "plasma frequency and Fermi velocity", "method": {"name": "r²SCAN", "program": "The DFT code and BoltzTraP2 26.3.1", "known_error": "In our tests on 28 metals, its plasma frequencies missed the measured ones by 13% in the median and were mostly too high, most of all in the magnets Fe and FeSn, at 1.7 and 2.6 times the measured."}, "notes": ["BoltzTraP2 interpolated the bands from 1248 irreducible k-points. The sums over the Fermi surface are at 300 K, without spin–orbit coupling. The plasma frequency is Drude's, unscreened. All electrons are taken to have one mean free path λ, which isn't calculated. Correlations that make electrons heavier are left out."], "structure": {"cell": {"a": 4.361, "c": 21.67}, "sites": [["Pd", "6c", 0, 0, 0.1191], ["Pd", "6c", 0, 0, 0.3725], ["Zn", "3a", 0, 0, 0], ["Zn", "6c", 0, 0, 0.2518], ["In", "3b", 0, 0, 0.5]], "relaxed_in": "r²SCAN", "starting_structure": "a calculated one from the Alexandria database"}, "values": {"plasma_frequency_eV": 7.09, "rms_fermi_velocity_1e5_m_per_s": 8.82, "resistivity_times_mean_free_path_1e-16_ohm_m2": 8.94, "lowest_plasma_frequency_eV": 6.99, "highest_plasma_frequency_eV": 7.14, "resistivity_times_mean_free_path_along_best_axis_1e-16_ohm_m2": 8.85, "resistivity_times_mean_free_path_along_worst_axis_1e-16_ohm_m2": 9.15}, "ground_state": {"method": "r²SCAN", "program": "dft", "energy_above_hull_meV_per_atom": 32, "magnetic_order": "none"}, "notes_on_the_results": {"notes": ["The plasma frequency is 7.14 eV in the ab plane and 6.99 along c, with a root mean square of 7.09. On their own k-mesh, these sums have 0.37 states per eV and atom at the Fermi level.", "The resistivity times λ is 8.85 × 10⁻¹⁶ Ω m² in the ab plane and 9.15 along c, with a harmonic mean of 8.94."]}, "run_times": {"this_property": ["r²SCAN single point with band energies, 2 runs (8 atoms, 392 k-points): 18 s (bands at 88 k-points) and 20 s (bands at 169 k-points) on 4 vCPUs (AMD EPYC).", "r²SCAN single point with band energies, 5 runs (8 atoms, 392 k-points): from 12 s (bands at 512 k-points) to 19 s (bands at 1,248 k-points) on 16 vCPUs, summing to 69 s.", "BoltzTraP2, band interpolation and Boltzmann transport, 4 runs (8 atoms, 5 bands): from 13 s (88 irreducible k-points) to 23 s (1,248 irreducible k-points) on 4 vCPUs (AMD EPYC), summing to 64 s.", "Together these used 25 vCPU-minutes."]}}